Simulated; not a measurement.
{"formula": "K4NpPu3S8", "space_group": "R-3m", "property": "relaxed structure and formation energy", "method": {"name": "r²SCAN+rVV10", "program": "dft", "known_error": "On compounds of Pa to Cm in our tests, with or without rVV10, it missed over 50 measured formation enthalpies by 0.07 to 0.08 eV per atom and 147 volumes by 2.2% on average."}, "notes": ["A learned potential took the relaxation's first steps, and DFT finished it. No distortion of lower symmetry was looked for, except any that an order of spins or orbitals brings, so the crystal may be unstable against one.", "The values with spin–orbit coupling rest on a further run, with no atom moved and the spins started along c. All the others leave it out. With Pa to Cm we haven't tested the coupling's effect on the formation energy against measurement, and it can differ much between functionals and between programs.", "The hull is built from a list of measured and predicted phases of these elements, in the same method. Most of those were relaxed by a learned potential and then loosely by DFT, which in a few left the potential's cell as it was.", "In our tests the cohesive energies of Th to Cm missed by up to 1 eV per atom.", "The density takes Pu's mass number as 244.", "A label such as K1 counts that element's sites, in the structure's order.", "The formation energy is relative to bcc K, α-Np, distorted δ-Pu (not its usual form, antiferromagnetic in r²SCAN+rVV10, unlike the real metal) and orthorhombic S₈.", "Our list of phases has no other structure of this formula, so none was compared.", "A partly filled 5f shell has several states in r²SCAN, and a calculation can end in one that is up to 0.1 eV per atom above the lowest, with another gap and another ranking of the magnetic orders.", "The moments on neptunium and plutonium are the spins alone, without the orbital moment, which opposes the spin and is usually as large or larger. The real moments on neptunium and plutonium, and their order, may be quite different, or they may vanish. With five 5f electrons plutonium's real moment is about 1 μB at most, and with six it is zero, so a larger spin here doesn't mean a larger real moment.", "Neptunium and plutonium have no stable isotopes, so this crystal is radioactive.", "r²SCAN+rVV10 can choose the wrong magnetic order, or give one to a crystal that really has none."], "caution": "Some of these results are doubtful; see the notes after them.", "values": {"formation_energy_eV_per_atom": -1.97, "energy_above_hull_meV_per_atom": 0, "cohesive_energy_eV_per_atom": 4.74, "band_gap_eV": 0.6, "density_g_per_cm3": 5.34, "volume_Å3_per_atom": 26.85, "magnetic_order": "ferromagnetic", "kind_of_order_is_decided_in_this_method": false, "net_moment_μB_per_formula_unit": 19.0, "formation_energy_with_spin_orbit_eV_per_atom": -1.944, "band_gap_with_spin_orbit_eV": 0.51, "dimensions_of_bonding": 3, "is_polar": false, "nearest_neighbours_Å": {"Pu–S": 2.81, "Np–S": 2.82, "K–S": 3.19}, "neighbours": {"K1": "6 S at 3.20 Å [KS₆ octahedron, angles 81 to 99°]", "K2": "6 S (4 at 3.19 and 2 at 3.20 Å) [KS₆ octahedron, angles 81 to 99°]", "Np": "6 S at 2.82 Å [NpS₆ octahedron, angles 86 to 94°]", "Pu": "6 S (2 at 2.81 and 4 at 2.82 Å) [PuS₆ octahedron, angles 85 to 95°]", "S1": "3 Pu at 2.81 Å and 3 K at 3.20 Å", "S2": "1 Np at 2.82 Å, 2 Pu at 2.82 Å and 3 K (2 at 3.19 and 1 at 3.20 Å)"}, "lowest_mixture_of_other_formulas": [{"formula": "KPuS2", "space_group": "R-3m", "share_of_atoms": 0.75, "formation_energy_eV_per_atom": -1.972, "structure_is_by_analogy": true}, {"formula": "KNpS2", "space_group": "R-3m", "share_of_atoms": 0.25, "formation_energy_eV_per_atom": -1.941, "structure_is_from": "Alexandria"}], "energy_above_that_mixture_meV_per_atom": -6}, "structure": {"cell": {"a": 8.286, "c": 21.675}, "sites": [["K", "3a", 0, 0, 0], ["K", "9e", 0.5, 0, 0], ["Np", "3b", 0, 0, 0.5], ["Pu", "9d", 0.5, 0, 0.5], ["S", "6c", 0, 0, 0.235], ["S", "18h", 0.1664, 0.8336, 0.569]], "relaxed_in": "r²SCAN+rVV10", "before_relaxation": {"source": "a calculated one from the Alexandria database", "space_group": "R-3m", "cell": {"a": 8.25, "c": 21.973}, "sites": [["K", "3a", 0, 0, 0], ["K", "9e", 0.5, 0, 0], ["Np", "3b", 0, 0, 0.5], ["Pu", "9d", 0.5, 0, 0.5], ["S", "6c", 0, 0, 0.2327], ["S", "18h", 0.1658, 0.8342, 0.5671]]}}, "notes_on_the_results": {"notes": ["Through its 6 S, Np shares edges with 6 Pu. Through its 6 S, Pu shares edges with 2 Np and 4 Pu. That count leaves out K.", "The magnetic order is undecided, since the lowest states are too close to rank with confidence.", "Whether the band gap is direct is left open, since the calculated cell is nearly 4 copies of a smaller one, whose bands it folds together. r²SCAN puts the filled 5f levels of neptunium and plutonium too high and the empty ones too low, so the real gap may be much wider than r²SCAN's.", "Spin–orbit coupling changes the gap by at most a third, and on average narrows the direct gaps by under a third of the least one, so the bands are taken not to be inverted by it.", "A run with spin–orbit coupling can settle in several states, so it was started both afresh and from the saved density of a run without the coupling. The start from the density gives the values with the coupling, since it ended 66 meV per Np or Pu atom below the fresh start, which had no gap, or one under 0.05 eV. These starts can't rule out a still lower state. Each run that read the density was on the DFT code, and its time includes a repeat of the run that saved it."]}, "run_times": {"relaxation_and_ground_state": ["The learned potential PET-OMat, first guess at the structure, which DFT may not use (16 atoms): 11 s on 4 vCPUs (AMD EPYC).", "r²SCAN+rVV10 single point, 4 runs (16 atoms, spin-polarised): from 2.1 min (3×3×3 k-mesh, light settings) to 5.4 min (3×3×3 k-mesh) on 4 vCPUs (Intel Xeon), summing to 12 min.", "r²SCAN+rVV10 single point, 15 runs (spin-polarised): from 51 s (32 atoms, 25 k-points, light settings) to 41 min (64 atoms, 64 k-points) on 16 vCPUs (Intel Xeon), summing to 99 min.", "r²SCAN+rVV10 relaxation, 2 runs (spin-polarised): 3.7 min (16 atoms, 4×4×4 k-mesh, 6 steps) and 17 min (64 atoms, 12 k-points, 5 steps) on 16 vCPUs (Intel Xeon).", "r²SCAN+rVV10 relaxation (16 atoms, 256 k-points, spin-polarised, 4 steps): 25 min on 32 vCPUs (Intel Xeon).", "r²SCAN+rVV10 relaxation, with its SCF unconverged (16 atoms, 256 k-points, spin-polarised): 16 min on 16 vCPUs (Intel Xeon).", "r²SCAN+rVV10 single point with band energies, 3 runs (16 atoms, spin-polarised): from 58 s (3×3×3 k-mesh, bands at 12 k-points) to 2.7 min (256 k-points, bands at 50 k-points) on 16 vCPUs (Intel Xeon), summing to 5.8 min.", "r²SCAN+rVV10+SOC single point with band energies (16 atoms, 3×3×3 k-mesh, bands at 12 k-points): 4.3 min on 16 vCPUs (Intel Xeon).", "r²SCAN+rVV10+SOC single point with band energies, 2 runs (16 atoms, 3×3×3 k-mesh): 11 min (bands at 12 k-points) and 43 min (with a search for the band edges over many further k-points) on 4 vCPUs (Intel Xeon).", "Together these used 56 vCPU-hours."]}}